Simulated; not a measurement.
{"guest": "Si", "face": "Cu(110)", "about": "Si in place of Cu, from the face inwards. That bears on whether it gathers at the face of a growing film of Cu, or is buried in it.", "method": "Plane-wave PAW DFT in VASP 6.6.1, with its usual datasets at 450 eV. rev-vdW-DF2 made the structures, from the proposals of the learned potential PET-MAD. RPBE, BEEF-vdW and r²SCAN+rVV10 are single points on those, with all lengths scaled to each one's own lattice. The face is an ideal one, in a small cell with no other defect, and energies are electronic unless they say otherwise. The slab is Cu54, 10.1 Å thick with its lowest 18 atoms held, in a cell of 0.55 nm² by 23.7 Å. Its k-mesh is 3×3 for structures and 7×7 for energies, which are extrapolated from a Gaussian smearing of 0.2 eV, and have a dipole correction. The slab's runs have no spin, and each state was tested for a magnet from one start in rev-vdW-DF2. Against rev-vdW-DF2's, lengths are +2.0% in RPBE, +1.6% in BEEF-vdW, -1.0% in r²SCAN+rVV10. The guest is counted from solid Si, and the atom that it replaces from solid Cu.", "search": "One Cu atom was replaced in each of 4 of its planes. At each site, PET-MAD relaxed 32 starts up to 1.5 Å off the site, and DFT the lowest one or two that stayed within 2.4 Å of it and left the other atoms on theirs. Any structure in which whole planes of the film had slid was set aside, even if lower, since these values are for the unfaulted film. The guest may be lower between the atoms, on top of the face, or where a neighbour has filled the site, none of which is sought here, and nor is any barrier.", "known_errors": ["Our check against measurements, mostly quoted ones, had only lone atoms in pure metals, with no halogen and only two on a lattice site. It added the interstitials' zero-point energies. For the deepest H's energy against the enthalpy of solution in the bulk, in 14 cases (H), rev-vdW-DF2 was off by a mean 0.11 eV (24% of their mean size), and by 21% in the changes between them, which met our mark. The first figure is 42% in RPBE, 52% in BEEF-vdW and 23% in r²SCAN+rVV10. For the face's state against the deepest, beside the enthalpy of segregation, in 15 cases (C, S, Si and H), rev-vdW-DF2 was off by a mean 0.29 eV (23% of their mean size), and by 56% in the changes between them, which missed our mark. The first figure is 25% in RPBE, 25% in BEEF-vdW and 30% in r²SCAN+rVV10. Those on a lattice site were off by 0.70 eV (50%) and 0.75 eV (79%), against measurements that we had marked beforehand as weak.", "In random samples, the differences between a case's states and tops moved by a mean 0.01 eV (1% of their mean size) and at most 0.10 eV, in 174 cases, with two more k-points each way in rev-vdW-DF2. Lone atoms' formation energies then moved by a mean 0.01 eV (1% of their mean size) and at most 0.14 eV, in 171 cases. The Bader charges' grid wasn't tested.", "Our DFT code, a second code with its own datasets, differed on the energies between states and tops by a mean 0.02 eV (1% of their mean size) and at most 0.14 eV, in 122 cases, and in r²SCAN+rVV10 by a mean 0.02 eV (1% of their mean size) and at most 0.15 eV, in 122 cases. It didn't repeat the formation energies.", "On lattice sites, a larger slab moved those differences in rev-vdW-DF2 by a mean 0.11 eV (13% of their mean size) and at most 0.53 eV, in 18 cases, and the formation energies by a mean 0.09 eV (5% of their mean size) and at most 0.59 eV, in 20 cases.", "Between the atoms, a larger slab moved those differences in rev-vdW-DF2 by a mean 0.08 eV (4% of their mean size) and at most 0.37 eV, in 9 cases, and the formation energies by a mean 0.05 eV (4% of their mean size) and at most 0.20 eV, in 9 cases.", "With three times the starts, on the same potential, 1 of 119 states and 1 of 15 tops were new or over 0.05 eV lower."], "sites": [{"site_under_the_outermost_atoms_Å": 0.0, "the_guest_lies": "in the site", "formation_energy_eV": {"rev-vdW-DF2": -0.53, "RPBE": -0.42, "BEEF-vdW": -0.32, "r²SCAN+rVV10": -0.7, "range": "0.38 eV, 77% of their mean size", "signs": "agree"}, "energy_over_that_at_3.7_Å_eV": {"rev-vdW-DF2": -0.33, "RPBE": -0.24, "BEEF-vdW": -0.18, "r²SCAN+rVV10": -0.41, "range": "0.23 eV, 79% of their mean size", "signs": "agree"}, "in_rev-vdW-DF2": {"move_off_the_site_Å": 0.02, "height_over_the_clean_face's_outermost_atoms_Å": -0.02, "nearest_neighbours_Å": {"Cu": [2.46, 2.46, 2.46, 2.46, 2.48, 2.5, 2.5]}, "bader_charge_e": 0.11, "largest_move_of_a_film_atom_Å": 0.07, "it_and_its_neighbours_Å": "Si 0.00 0.00 -0.02; Cu 1.27 1.79 -1.13; Cu -1.27 -1.79 -1.13; Cu -2.12 0.58 -1.14; Cu 2.12 -0.58 -1.14; Cu 0.00 0.00 -2.50; Cu 0.84 -2.36 0.05; Cu -0.84 2.36 0.05"}}, {"site_under_the_outermost_atoms_Å": 1.2, "the_guest_lies": "in the site", "formation_energy_eV": {"rev-vdW-DF2": -0.34, "RPBE": -0.31, "BEEF-vdW": -0.21, "r²SCAN+rVV10": -0.47, "range": "0.26 eV, 78% of their mean size", "signs": "agree"}, "energy_over_that_at_3.7_Å_eV": {"rev-vdW-DF2": -0.13, "RPBE": -0.12, "BEEF-vdW": -0.07, "r²SCAN+rVV10": -0.18, "range": "0.11 eV, 88% of their mean size", "signs": "agree"}, "in_rev-vdW-DF2": {"move_off_the_site_Å": 0.12, "height_over_the_clean_face's_outermost_atoms_Å": -1.04, "nearest_neighbours_Å": {"Cu": [2.43, 2.43, 2.43, 2.43, 2.55, 2.55, 2.64, 2.64, 2.64, 2.64, 2.65]}, "bader_charge_e": 0.17, "largest_move_of_a_film_atom_Å": 0.05, "it_and_its_neighbours_Å": "Si 0.00 0.00 -1.04; Cu -2.12 0.59 -0.01; Cu 2.12 -0.59 -0.01; Cu 1.28 1.80 -0.01; Cu -1.28 -1.80 -0.01; Cu 0.85 -2.40 -1.15; Cu -0.85 2.40 -1.15; Cu 2.12 -0.60 -2.49; Cu -2.12 0.60 -2.49; Cu -1.28 -1.80 -2.49; Cu 1.27 1.81 -2.49; Cu 0.00 0.00 -3.69"}}, {"site_under_the_outermost_atoms_Å": 2.5, "the_guest_lies": "in the site", "formation_energy_eV": {"rev-vdW-DF2": -0.19, "RPBE": -0.17, "BEEF-vdW": -0.1, "r²SCAN+rVV10": -0.28, "range": "0.18 eV, 97% of their mean size", "signs": "agree"}, "energy_over_that_at_3.7_Å_eV": {"rev-vdW-DF2": 0.01, "RPBE": 0.02, "BEEF-vdW": 0.03, "r²SCAN+rVV10": 0.01, "range": "0.02 eV, of values near zero", "signs": "too near zero to tell"}, "in_rev-vdW-DF2": {"move_off_the_site_Å": 0.03, "height_over_the_clean_face's_outermost_atoms_Å": -2.51, "nearest_neighbours_Å": {"Cu": [2.47, 2.52, 2.52, 2.52, 2.52, 2.52, 2.55, 2.55, 2.58, 2.58, 2.59, 2.59]}, "bader_charge_e": 0.18, "largest_move_of_a_film_atom_Å": 0.03, "it_and_its_neighbours_Å": "Si 0.00 0.00 -2.51; Cu 0.00 0.00 -0.03; Cu 0.00 0.00 -5.02; Cu 2.11 -0.60 -3.74; Cu -2.11 0.60 -3.74; Cu -1.27 -1.80 -3.73; Cu 1.27 1.80 -3.73; Cu 0.85 -2.40 -2.47; Cu -0.85 2.40 -2.47; Cu 2.12 -0.61 -1.16; Cu -2.12 0.61 -1.16; Cu -1.27 -1.80 -1.16; Cu 1.27 1.81 -1.16"}}, {"site_under_the_outermost_atoms_Å": 3.7, "the_guest_lies": "in the site", "formation_energy_eV": {"rev-vdW-DF2": -0.2, "RPBE": -0.19, "BEEF-vdW": -0.14, "r²SCAN+rVV10": -0.29, "range": "0.15 eV, 73% of their mean size", "signs": "agree"}, "in_rev-vdW-DF2": {"move_off_the_site_Å": 0.0, "height_over_the_clean_face's_outermost_atoms_Å": -3.74, "nearest_neighbours_Å": {"Cu": [2.53, 2.53, 2.53, 2.53, 2.54, 2.54, 2.55, 2.55, 2.55, 2.55, 2.55, 2.6]}, "bader_charge_e": 0.14, "largest_move_of_a_film_atom_Å": 0.04, "it_and_its_neighbours_Å": "Si 0.00 0.00 -3.74; Cu 2.10 -0.60 -2.48; Cu -2.11 0.60 -2.48; Cu 1.27 1.79 -2.48; Cu -1.27 -1.79 -2.48; Cu 2.12 -0.60 -5.02; Cu -2.12 0.60 -5.02; Cu -0.85 2.40 -3.74; Cu 0.85 -2.40 -3.74; Cu 1.27 1.80 -5.02; Cu 0.00 0.00 -6.29; Cu -1.27 -1.80 -5.02; Cu 0.00 0.00 -1.14"}}], "run_times": ["rev-vdW-DF2 single points on a crystal at several volumes in VASP, 2 runs (1 to 2 atoms): 395 to 406 s each on 16 vCPUs (AMD EPYC).", "RPBE single points on a crystal at several volumes in VASP, 2 runs (1 to 2 atoms): 23 to 24 s each on 16 vCPUs (AMD EPYC).", "BEEF-vdW single points on a crystal at several volumes in VASP, 2 runs (1 to 2 atoms): 333 to 395 s each on 16 vCPUs (AMD EPYC).", "r²SCAN+rVV10 single points on a crystal at several volumes in VASP, 2 runs (1 to 2 atoms): 81 to 367 s each on 16 vCPUs (AMD EPYC).", "a search with the learned potential PET-MAD, 5 runs (54 atoms): 48 to 56 s each on 16 vCPUs (AMD EPYC).", "rev-vdW-DF2 relaxation of a slab in VASP, with the learned potential PET-MAD choosing the steps, 6 runs (54 atoms): 456 to 750 s each on 16 vCPUs (AMD EPYC, Intel Xeon).", "rev-vdW-DF2 single point on a slab in VASP, with Bader's charges by critic2, 5 runs (54 atoms): 722 to 1,769 s each on 16 vCPUs (AMD EPYC, Intel Xeon).", "RPBE, BEEF-vdW and r²SCAN+rVV10 single points on a slab in VASP, 5 runs (54 atoms): 4,279 to 6,515 s each on 16 vCPUs (AMD EPYC, Intel Xeon).", "rev-vdW-DF2 test for spin in VASP, 5 runs (54 atoms): 714 to 1,493 s each on 16 vCPUs (AMD EPYC, Intel Xeon)."]}